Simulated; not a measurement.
{"material": "amorphous B₆₉Al₃₁ oxide", "family": "silicate glasses and oxynitrides", "design": {"base": "B", "second": "Al", "second_percent": 31, "third": null, "third_percent": 0, "fourth": null, "fourth_percent": 0, "nitrogen": 0}, "nominal_atomic_percent": {"Al": 12.4, "B": 27.6, "O": 60.0}, "method": "One cell of this glass, which learned potentials quenched from the melt and DFT then relaxed. One cell's values scatter about the glass's. Springs kept the hot anions from pairing. So fast a quench leaves more disorder than a real glass has, and the composition may really crystallise or unmix. VASP then calculated the cells in r²SCAN+rVV10 at one k-point, without spin. A cell counts as relaxed if no force is over 0.15 eV/Å. A learned potential proposes how the ions follow a strain or a field, and directions in which it slides are pinned. That can leave one cell's modulus a fifth too high. The moduli are Voigt's averages, an upper bound. Neighbours are counted within 1.32 times the cation's usual distance to its three nearest anions, and their means are over the cations. The mean bond length averages each kind of bond's median. The formation energy is from the elements' crystals and molecules, whose runs had their own cutoff and k-meshes, with no correction. The electrons' responses are plain r²SCAN's. The spectrum is of independent electrons on a finer mesh, with the empty bands raised by HSE06's shift. Tauc's line is fitted where α is 30,000 to 200,000 per cm, and no gap is given where it ends well below the cells' lowest transitions. The index is at 633 nm, from ε∞ in a finite field, with that spectrum's dispersion.", "check_against_measurements": {"summary": "Against measurements on dense films and bulk glasses of oxides and oxynitrides, this method's mean error, and its root-mean-square error in a change, were: density 1% low and 5% (45 cases); Young's modulus 18% low and 21% (29 cases); index 1% high and 3% (34 cases); dielectric constant κ 3% low and 37% (76 cases); Tauc gap 13% low and 23% (31 cases, and 1 with no value). Over amorphous materials of all sorts, they were 1% high and 2% for 50 bond lengths, and 1% high and 13% for 53 coordination numbers. No formation energy or thermal conductivity was compared.", "properties": {"density": {"bar": "met", "least_change_taken_as_resolved": "12%"}, "Young's modulus": {"bar": "missed, with an error in a change of 21% (23% among films), against a bar of 11% and 64% for predicting no change", "least_change_taken_as_resolved": "26%"}, "refractive index": {"bar": "missed, with an error in a change of 4.1% among films, against a bar of 3.5% and 19% for predicting no change", "least_change_taken_as_resolved": "7%"}, "dielectric constant κ": {"bar": "missed, with an error in a change of 37% (45% among films), against a bar of 15% and 90% for predicting no change", "least_change_taken_as_resolved": "57%"}, "Tauc gap": {"bar": "missed, with an error in a change of 23%, against a bar of 9% and 39% for predicting no change", "least_change_taken_as_resolved": "26%"}, "mean bond length": {"bar": "missed, with an error in a change of 2.7% among films, against a bar of 2% and 22% for predicting no change", "least_change_taken_as_resolved": "4%"}, "mean coordination number": {"bar": "missed, with an error in a change of 13% (15% among films), against a bar of 10% and 69% for predicting no change", "least_change_taken_as_resolved": "17%"}}}, "atoms_in_the_cell": {"Al": 13, "B": 27, "O": 60}, "density_g_per_cm3": 2.188, "youngs_modulus_gpa": 49.622, "mean_coordination": 3.475, "mean_bond_length_angstrom": 1.541, "formation_energy_ev_per_atom": -2.711, "static_dielectric_constant": 4.749, "refractive_index": 1.522, "tauc_gap_ev": 6.778, "bulk_modulus_gpa": 47.316, "shear_modulus_gpa": 18.722, "electronic_dielectric_constant": 2.288, "hse06_gap_between_levels_at_gamma_ev": 6.034, "failures": [], "structure_from_the_learned_potential": {"cubic_cell_side_angstrom": 10.67, "positions_angstrom": {"Al": [[3.692, 10.131, 8.335], [4.694, 2.264, 2.593], [9.674, 7.29, 0.271], [9.847, 2.431, 2.204], [9.86, 3.973, 10.433], [7.14, 4.357, 3.076], [8.335, 7.7, 8.026], [7.293, 2.893, 8.009], [4.796, 7.823, 2.911], [1.13, 3.474, 6.184], [9.278, 4.133, 4.625], [9.875, 10.168, 3.657], [3.392, 1.314, 5.573]], "B": [[4.569, 0.043, 3.105], [6.932, 4.762, 5.794], [6.274, 9.337, 9.167], [1.234, 5.649, 3.991], [4.678, 2.213, 7.941], [2.574, 9.288, 6.158], [3.107, 3.849, 0.625], [2.27, 7.241, 7.75], [3.012, 1.812, 9.853], [8.339, 9.016, 5.586], [7.137, 6.845, 1.455], [10.371, 10.571, 8.311], [1.283, 8.333, 4.101], [1.688, 3.657, 8.959], [6.846, 8.851, 0.879], [9.599, 1.112, 10.261], [0.408, 8.319, 8.808], [8.475, 10.602, 1.332], [2.83, 5.856, 1.989], [0.794, 1.594, 4.337], [8.238, 0.222, 7.044], [5.087, 6.198, 5.092], [2.735, 5.758, 5.938], [0.898, 9.116, 1.598], [2.487, 10.306, 0.145], [10.379, 5.303, 2.248], [8.361, 5.245, 9.185]], "O": [[1.4, 7.363, 8.762], [7.727, 5.063, 4.658], [0.599, 9.017, 3.037], [9.206, 5.63, 10.223], [10.138, 3.492, 5.927], [2.785, 3.241, 9.942], [8.725, 0.163, 0.004], [7.779, 1.278, 7.712], [10.314, 6.506, 1.735], [3.44, 7.019, 2.192], [10.283, 4.147, 1.526], [6.123, 7.782, 1.716], [7.924, 7.622, 0.598], [7.547, 9.74, 1.726], [4.43, 2.18, 6.631], [3.705, 6.287, 5.207], [9.542, 10.412, 7.301], [5.64, 2.8, 8.619], [2.833, 8.379, 7.167], [1.942, 9.167, 4.985], [1.951, 3.315, 7.704], [2.984, 9.593, 9.823], [5.645, 6.881, 4.108], [10.381, 0.984, 9.167], [0.613, 4.154, 9.488], [10.513, 5.149, 3.701], [0.111, 0.511, 4.715], [0.599, 2.29, 3.211], [7.657, 10.177, 6.039], [1.757, 4.958, 5.32], [6.056, 9.31, 10.532], [5.724, 5.372, 5.972], [9.306, 0.549, 2.302], [7.781, 6.067, 8.336], [5.722, 3.466, 3.173], [1.809, 2.081, 5.266], [7.393, 3.787, 6.549], [3.605, 2.974, 1.455], [5.126, 0.648, 2.036], [8.587, 3.236, 3.208], [3.096, 10.505, 6.57], [9.715, 2.253, 0.353], [2.929, 5.17, 0.751], [2.018, 5.243, 2.903], [8.558, 7.92, 6.345], [5.316, 9.727, 8.289], [3.728, 1.351, 8.773], [7.301, 5.602, 1.861], [1.218, 7.039, 4.332], [4.013, 1.109, 3.955], [0.684, 9.607, 8.468], [2.376, 1.036, 0.05], [4.457, 9.433, 3.444], [9.828, 7.852, 9.116], [8.825, 9.041, 4.323], [8.339, 3.832, 9.191], [0.01, 8.748, 0.688], [7.469, 8.966, 8.715], [2.033, 9.81, 1.349], [2.548, 6.008, 7.272]]}}, "structure_relaxed_by_dft": {"cubic_cell_side_angstrom": 10.675, "positions_angstrom": {"Al": [[3.704, 10.156, 8.339], [4.676, 2.277, 2.597], [9.686, 7.291, 0.273], [9.859, 2.428, 2.196], [9.864, 3.973, 10.44], [7.149, 4.343, 3.066], [8.34, 7.717, 8.042], [7.299, 2.898, 8.017], [4.793, 7.831, 2.905], [1.136, 3.46, 6.18], [9.285, 4.12, 4.627], [9.89, 10.16, 3.651], [3.406, 1.314, 5.571]], "B": [[4.577, 0.05, 3.081], [6.94, 4.767, 5.801], [6.292, 9.363, 9.17], [1.235, 5.645, 4.003], [4.685, 2.222, 7.946], [2.584, 9.285, 6.171], [3.094, 3.861, 0.63], [2.269, 7.249, 7.786], [3.018, 1.822, 9.86], [8.333, 9.01, 5.583], [7.144, 6.83, 1.456], [10.369, 10.591, 8.299], [1.294, 8.33, 4.11], [1.687, 3.654, 8.958], [6.858, 8.834, 0.879], [9.593, 1.114, 10.262], [0.411, 8.336, 8.831], [8.485, 10.593, 1.332], [2.819, 5.871, 1.987], [0.804, 1.587, 4.324], [8.227, 0.225, 7.037], [5.086, 6.21, 5.107], [2.726, 5.756, 5.964], [0.904, 9.115, 1.598], [2.493, 10.313, 0.143], [10.392, 5.303, 2.249], [8.363, 5.255, 9.196]], "O": [[1.41, 7.383, 8.813], [7.73, 5.049, 4.649], [0.61, 9.013, 3.04], [9.217, 5.633, 10.233], [10.15, 3.455, 5.912], [2.79, 3.25, 9.948], [8.729, 0.154, 0.002], [7.757, 1.279, 7.706], [10.341, 6.507, 1.727], [3.427, 7.04, 2.195], [10.291, 4.145, 1.526], [6.127, 7.768, 1.719], [7.932, 7.62, 0.599], [7.555, 9.733, 1.73], [4.43, 2.187, 6.635], [3.706, 6.277, 5.244], [9.547, 10.441, 7.277], [5.646, 2.815, 8.631], [2.826, 8.384, 7.19], [1.948, 9.163, 4.999], [1.945, 3.303, 7.703], [2.98, 9.607, 9.812], [5.63, 6.904, 4.119], [10.374, 0.992, 9.166], [0.616, 4.147, 9.501], [10.513, 5.146, 3.704], [0.113, 0.508, 4.703], [0.616, 2.278, 3.19], [7.644, 10.17, 6.041], [1.749, 4.955, 5.332], [6.06, 9.292, 10.535], [5.736, 5.384, 5.983], [9.325, 0.538, 2.296], [7.778, 6.088, 8.359], [5.719, 3.472, 3.174], [1.821, 2.073, 5.261], [7.416, 3.804, 6.567], [3.581, 2.989, 1.473], [5.122, 0.671, 2.011], [8.599, 3.227, 3.202], [3.12, 10.506, 6.57], [9.699, 2.255, 0.353], [2.913, 5.187, 0.747], [2.022, 5.245, 2.91], [8.546, 7.916, 6.354], [5.332, 9.767, 8.297], [3.737, 1.36, 8.781], [7.307, 5.583, 1.852], [1.218, 7.036, 4.342], [4.021, 1.116, 3.95], [0.672, 9.621, 8.467], [2.379, 1.043, 0.052], [4.461, 9.444, 3.416], [9.832, 7.86, 9.127], [8.831, 9.043, 4.32], [8.342, 3.835, 9.199], [0.011, 8.753, 0.688], [7.495, 9.006, 8.714], [2.041, 9.809, 1.346], [2.515, 6.012, 7.295]]}}, "run_times": ["melt and quench on the learned potential PET-MAD-S 1.6 (with VASP's single points, to correct its pressure), 6 runs (100 atoms): 6,078 to 7,622 s each on 4 vCPUs (AMD EPYC).", "r²SCAN+rVV10 relaxation in VASP, 6 runs (100 atoms): 202 to 413 s each on 16 vCPUs (AMD EPYC, Intel Xeon).", "r²SCAN response to a field in VASP, 4 runs (100 atoms): 561 to 1,023 s each on 16 vCPUs (AMD EPYC, Intel Xeon).", "r²SCAN response to a field in VASP (again, by damped steps, as the Born charges had missed their sum rule) (100 atoms): 1,677 s on 16 vCPUs (AMD EPYC).", "r²SCAN+rVV10 force constants in VASP, 4 runs (100 atoms): 340 to 597 s each on 16 vCPUs (AMD EPYC, Intel Xeon).", "r²SCAN+rVV10 elastic constants in VASP, 6 runs (100 atoms): 525 to 1,451 s each on 16 vCPUs (AMD EPYC, Intel Xeon).", "HSE06 levels in VASP, 4 runs (100 atoms): 97 to 158 s each on 16 vCPUs (AMD EPYC).", "r²SCAN optical spectrum in VASP, 4 runs (100 atoms): 298 to 844 s each on 16 vCPUs (AMD EPYC, Intel Xeon)."]}